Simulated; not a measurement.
{"formula": "MgNi2Ga", "space_group": "Fm-3m", "property": "optical response and colour of a metal", "method": {"name": "r²SCAN", "program": "dft", "known_error": "In our tests on 21 metals, its reflectance near 633 nm missed the measured one by 4 percentage points in the median, but by 19 to 28 in copper, TiN and AuAl₂, and in an earlier test by 38 in VN."}, "notes": ["The spectrum is that of independent particles, without local fields or spin–orbit coupling. The free electrons' damping isn't calculated, but taken as 0.1 eV. The transitions between bands are smeared by 0.1 eV, and their lifetimes, which would smooth peaks and dips, are left out.", "A reflectance is a flat surface's at normal incidence, and the colour is that of its mirror reflection in daylight. They and ε are means over polarisations. The film is free-standing and has that mean ε, and the sunlight is AM1.5G. The sphere is far smaller than the wavelength, and a value for a range is a mean over photon energy. The dip is the lowest clear local minimum from 390 to 750 nm, and its place is only rough.", "The lowest plasmon is taken as the first energy at which ε₁ rises through zero with an ε₂ under 2, or under 5 if that zero is sharp. The strongest peak of energy loss can lie far higher. Over 8 eV ε₁ often grazes zero, so the plasmon can be many eV wide, and another zero could have counted. Its energy hasn't been tested against measurement."], "structure": {"cell": {"a": 5.85}, "sites": [["Mg", "4a", 0, 0, 0], ["Ni", "8c", 0.25, 0.25, 0.25], ["Ga", "4b", 0.5, 0.5, 0.5]], "relaxed_in": "r²SCAN", "starting_structure": "a calculated one from the Open Quantum Materials Database"}, "values": {"unscreened_plasma_energy_of_free_electrons_eV": 6.69, "lowest_plasmon_eV": 15.26, "interband_onset_eV": null, "reflectance_percent": {"450 nm": 30, "550 nm": 49, "633 nm": 53, "650 nm": 54}, "permittivity_at_633_nm": {"ε1": -4.1, "ε2": 11}, "dip_in_reflectance": {"wavelength_nm": 440, "reflectance_percent": 29}, "interband_ε2": {"0.5 eV": 10, "0.75 eV": 6.7, "1 eV": 8.7, "1.25 eV": 9.8, "1.5 eV": 11, "2 eV": 10, "3 eV": 8.3, "5 eV": 6.8}, "plasmonic_quality_−ε1/ε2_at_633_nm": 0.36, "colour_CIELAB": {"L*": 75, "a*": -1, "b*": 19, "C*": 19}, "sunlight_absorbed_by_an_opaque_piece_percent": 39, "daylight_through_a_10_nm_film_percent": 42, "absorption_of_a_small_sphere_in_water_um2_per_um3": {"400 to 700 nm": 23, "700 to 1350 nm": 7.8}, "mean_interband_ε2_from_800_to_2500_nm": 8.8}, "ground_state": {"method": "r²SCAN", "program": "dft", "energy_above_hull_meV_per_atom": 42, "magnetic_order": "none"}, "notes_on_the_results": {"notes": ["The mean ε₁ first rises through zero at 2.54 eV, but with an ε₂ of 7.0 that is too damped to count as a plasmon. The lowest zero that is sharp, or has little loss, is the plasmon at 15.26 eV.", "Up to 8 eV, the mean ε₂ of the transitions between bands has local peaks of 11 at 1.7 eV and 14 at 3.5 eV. It is already over 1 at 0.3 eV, the lowest energy that is looked at, so no onset is given. A clear window, in which it stays under 1 just above the plasmon, is looked for only where the plasmon lies under 5 eV.", "Between 0.5 and 5 eV, a small sphere of it in water absorbs with its most prominent peak at 2.46 eV, where its cross-section for each volume is 32 μm² per μm³ and ε is −0.94 + 7.4i. By 5 eV that cross-section has risen further, to 70. The sphere's plasmon needs ε₁ near −3.5 and a small ε₂."]}, "run_times": {"this_property": ["r²SCAN single point with independent-particle optics (4 atoms, 11×11×11 k-mesh, 58 bands, k·p interpolation between the k-points): 16 s on 4 vCPUs (AMD EPYC)."]}}